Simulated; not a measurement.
{"formula": "MnPd14Cu", "space_group": "P4/mmm", "property": "magnetic moments under pressure", "method": {"name": "r²SCAN, from cells of slightly less and more volume with the shape and atoms relaxed, at 0 K", "program": "dft", "known_error": "In our tests of r²SCAN on three strongly magnetic metals, the net moment's fall with pressure was within 12% of the measured one in two of them, but three times too small in YFe₂, and in 29 crystals whose d ln m/d ln V was 1 or more, another meta-GGA found no magnetic order in half, and typically differed by a factor of two in the rest."}, "notes": ["The remaining notes are on the crystal's structure and ground state.", "r²SCAN can give a metal moments that are too large, or that the real one lacks, and can choose the wrong order."], "structure": {"cell": {"a": 5.492, "c": 7.814}, "sites": [["Mn", "1a", 0, 0, 0], ["Pd", "1b", 0, 0, 0.5], ["Pd", "1d", 0.5, 0.5, 0.5], ["Pd", "2e", 0, 0.5, 0.5], ["Pd", "2f", 0, 0.5, 0], ["Pd", "8r", 0.2508, 0.2508, 0.2442], ["Cu", "1c", 0.5, 0.5, 0]], "relaxed_in": "r²SCAN", "starting_structure": "a calculated one from the Alexandria database"}, "values": {"log_moment_slope_with_log_volume": 1.14, "hydrostatic_bulk_modulus_GPa": 176}, "ground_state": {"method": "r²SCAN", "program": "dft", "energy_above_hull_meV_per_atom": 2, "magnetic_order": "ferromagnetic"}, "notes_on_the_results": {"notes": ["With 2% less and more volume (steps of 0.02 in ln V), and the shape and atoms relaxed, in the same magnetic order, the pressure changes by +3.70 and −3.32 GPa, which is a bulk modulus of 176 GPa. Each 1% of volume changes a by 0.34% and c by 0.33%.", "The integral of the spin density's size, which is 0.55 μB per atom, changes by −2.44% when squeezed and by +2.11% when stretched, so d ln m/d ln V is 1.14. The net moment changes by −0.188 and +0.159 μB per formula unit."]}, "run_times": {"this_property": ["r²SCAN relaxation in a fixed cell, 7 runs (16 atoms, 392 k-points, spin-polarised): from 32 s (1 step) to 91 s (3 steps) on 16 vCPUs (Intel Xeon), summing to 6.5 min."]}}